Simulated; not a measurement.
{"material": "amorphous In₄₀Ga₃₃Zn₂₇ oxide", "nominal_atomic_percent": {"Ga": 13.95, "In": 16.91, "O": 57.72, "Zn": 11.42}, "how_its_cells_were_made": "The learned potential PET-MAD-S 1.6 cooled 6 melts of about 97 atoms (starting temperature 3100 to 3500 K) at 67 to 76 K/ps, with its pressure corrected to DFT's, to 45% of their starting temperature, and then to 300 K in a few ps. VASP, in r²SCAN+rVV10 without spin, then relaxed each glass's atoms and volume at 0 K. Springs kept the hot anions from pairing. So fast a quench leaves more disorder than a real glass has, and the composition may really crystallise or unmix.", "cell": "Number 3 of 5. One cell's values scatter about the glass's.", "atoms_in_the_cell": {"Ga": 13, "In": 17, "O": 56, "Zn": 11}, "structure": {"method": "A learned potential's quench, last relaxed in r²SCAN+rVV10 by our DFT code.", "cubic_cell_side_angstrom": 10.725, "positions_angstrom": {"Ga": [[9.66, 2.68, 3.91], [7.53, 9.98, 3.34], [1.48, 7.37, 2.35], [3.32, 3.4, 5.28], [3.06, 5.94, 7.48], [9.02, 7.51, 9.38], [0.8, 5.46, 10.52], [3.38, 9.36, 2.34], [4.34, 4.42, 2.3], [9.24, 2.11, 7.65], [3.76, 6.9, 4.19], [9.52, 5.89, 3.21], [4.83, 1.44, 1.9]], "In": [[6.92, 1.93, 5.2], [5.29, 9.8, 5.41], [6.68, 1.68, 9.97], [6.65, 7.17, 2.43], [2.27, 0.55, 10.61], [9.96, 2.43, 0.47], [7.33, 9.95, 7.95], [4.18, 9.44, 8.54], [8.48, 4.56, 9.19], [1.86, 0.55, 3.93], [3.78, 7.01, 0.2], [5.91, 6.59, 7.45], [6.39, 9.43, 0.3], [0.69, 5.7, 5.57], [3.51, 3.55, 9.82], [2.01, 0.74, 7.24], [9.88, 10.43, 5.77]], "O": [[2.16, 10.06, 8.91], [10.32, 4.4, 6.8], [1.44, 9.35, 2.52], [3.44, 7.48, 8.89], [5.14, 5.81, 3.35], [10.34, 7.25, 2.27], [7.81, 8.95, 1.84], [1.65, 6.92, 0.5], [2.34, 4.48, 6.41], [3.77, 8.82, 4.3], [5.74, 10.48, 9.33], [4.65, 5.1, 8.21], [6.26, 0.44, 3.85], [8.0, 8.99, 9.74], [3.48, 2.04, 0.7], [9.8, 5.95, 10.09], [10.59, 0.73, 7.56], [3.56, 10.07, 6.66], [9.15, 1.73, 5.58], [6.37, 0.52, 6.55], [3.68, 0.4, 2.92], [3.46, 7.47, 2.26], [1.88, 6.59, 4.04], [8.87, 2.36, 2.27], [5.78, 7.46, 0.58], [3.71, 9.62, 0.51], [5.18, 3.36, 5.58], [1.97, 5.03, 9.1], [8.34, 0.91, 8.86], [7.73, 6.4, 8.56], [7.09, 5.96, 5.88], [10.04, 3.09, 9.1], [7.83, 3.64, 4.45], [10.47, 8.57, 9.06], [9.29, 10.21, 3.75], [0.56, 1.93, 3.28], [7.71, 3.38, 7.49], [4.17, 6.58, 5.99], [0.69, 3.95, 0.85], [5.15, 2.58, 9.03], [1.15, 10.07, 5.48], [6.3, 0.69, 1.07], [1.62, 7.16, 6.94], [2.58, 1.77, 5.52], [3.04, 3.88, 3.48], [2.18, 2.2, 8.78], [7.81, 3.32, 0.01], [5.79, 8.62, 7.26], [0.18, 0.59, 0.16], [6.73, 8.44, 4.23], [8.66, 9.06, 6.63], [5.59, 3.08, 2.41], [9.55, 6.56, 4.94], [10.54, 4.41, 3.75], [3.94, 4.94, 0.63], [7.91, 5.54, 2.41]], "Zn": [[8.07, 7.65, 5.51], [1.32, 3.64, 2.64], [6.2, 4.81, 4.62], [8.58, 4.71, 6.07], [2.39, 8.61, 5.86], [5.65, 3.5, 7.49], [7.45, 3.62, 1.99], [10.12, 9.16, 2.41], [1.51, 8.1, 8.76], [10.1, 10.44, 9.31], [0.97, 3.65, 8.03]]}}, "density": {"method": "The volume that VASP's r²SCAN+rVV10 gave after the learned potential's quench.", "known_error": "It was 4% from the measured density (root mean square) in 45 oxide glasses and dense films.", "g_per_cm3": 6.02}, "thermal_conductivity": {"method": "Calculated by the harmonic theory of Allen and Feldman, in r²SCAN+rVV10 without spin, by our plane-wave PAW DFT code. That relaxed the cell's atoms again at its volume, to 0.003 eV/Å, and found its force constants by perturbation theory, at 500 eV and Γ. They were interpolated to 4×4×4 wavevectors, with the long-ranged forces of the Born charges. A mode's diffusivity sums its couplings to the others by the heat flux, and we gave that sum's delta function a Gaussian's standard deviation of 1 meV, which is four spacings of the lower half of the modes. The modes have Bose–Einstein statistics, and the structure is frozen at every temperature. Anharmonicity, the long free paths of sound waves, any electrons' heat and a film's interfaces are left out.", "known_error": "It usually reads low, and it failed its check on films. For about 55 bulk oxide glasses at room temperature, it gave a median 0.8 of the measured value, and 0.65 to 1.1 for eight in ten. About a quarter of those were measured as diffusivities, which we multiplied by our own heat capacities. For 19 oxide and nitride films the median was 0.8 too, but that range was 0.5 to 1.6, and it predicted the changes between one laboratory's films no better than assuming none. In–Zn and In–Ga–Zn oxides read 0.45 to 0.75, and no oxide of Hf or Zr could be checked. Other temperatures are nearly unchecked, and the cold values can be much lower still, as Si₃N₄'s was at 100 K.", "cautions": ["Some of these results are doubtful; see the notes after them."], "at_300_k_w_per_m_k": 0.772, "along_x_y_and_z_at_300_k_w_per_m_k": [0.802, 0.797, 0.718], "by_temperature_w_per_m_k": {"100 K": 0.444, "150 K": 0.576, "200 K": 0.666, "250 K": 0.729, "300 K": 0.772, "400 K": 0.825, "500 K": 0.854, "600 K": 0.871}, "notes_on_the_results": {"cautions": ["In this cell, the Bragg reflections are near or over our limit for a glass, so there may be some crystalline order."]}}, "dielectric_response": {"method": "Perturbation theory in r²SCAN+rVV10 by our DFT code, on a shifted 2×2×2 mesh, with the ions' part from the harmonic modes at Γ. One soft mode can dominate that part in a cell.", "known_error": "These weren't themselves checked against measurements. In 356 oxide cells both constants were a median 2% above those of a method in VASP, whose static constant erred by about 25% against measured oxides. That one was 1.6 to 1.8 times too high for five of nine films with much La or Zr, and only 0.4 to 0.6 of the four highest measured constants, those of Nb₂O₅, SrTa₂O₆, LaLuO₃ and a bismuth borate.", "electronic_dielectric_constant": 4.1, "static_dielectric_constant": 13.6, "mean_born_charges_e": {"Ga": 2.94, "In": 3.19, "O": -2.07, "Zn": 2.15}}, "notes_on_the_results": {"remarks": ["One melt gave no relaxation. The relaxation stalled."]}, "run_times": ["r²SCAN+rVV10 relaxation, perturbation theory with a field and Allen–Feldman sums in our DFT code (97 atoms): 640 s on 16 vCPUs (AMD EPYC)."]}